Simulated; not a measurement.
{"material": "amorphous SiO₂/largely crystalline HfO₂ with an oxide layer of 50% Be and 50% Mg", "family": "dipole layers between amorphous silica and largely crystalline hafnia", "design": {"dopant": "Mg", "codopant": "Be", "share": 50}, "added_cations_1e14_per_cm2": {"Be": 3.63, "Mg": 3.63}, "method": "Learned potentials made this structure. NEP89 quenched the two films, and PET-MAD relaxed them, and then, with every mass set to 25 u, melted the middle of the stack at 5000 K, held it at 3200 K for 4.5 ps, cooled it to 1400 K in 9 ps and then to 100 K, and relaxed it. r²SCAN at 500 eV (PAW, Γ point, dipole correction) then relaxed it for up to 12 steps, towards 0.12 eV/Å. Atoms tagged 0 stayed where the potentials put them, and those tagged 2 moved as one body. The undoped stacks' and crystalline oxides' values were calculated beforehand in the DFT code, with the same PAW files. A threshold shift is the vacuum step of a blank, which is the same stack with a layer of HfO₂, less this stack's.", "check_against_measurements": "This method missed its check: for six elements, differences between mean shifts were 0.32 V off, where 0.25 was allowed and predicting no change gives 0.44. That supports a large change's direction, and not its size. The other quantities are unchecked. No measured shift was compared for Be.", "limits": "There is no silicon channel, gate metal or fixed charge, and the layer was put at the interface by hand. The potentials have no explicit long-range electrostatics. PET-MAD's energies favour large dipoles more than r²SCAN's do, so it probably exaggerates differences between layers. The slab's free faces can set its gap. The melt's height is fixed by an assumed volume for each oxide, which the added thickness mostly repeats.", "note": "This is one small glass. Its step scatters from glass to glass by 0.6 to 1.2 V, depending on the layer, so only the mean of many is a prediction. A state's shares are as the DFT code divides it among the atoms, and another division would give other shares.", "zero_of_the_shifts": "The blank only adds HfO₂ to HfO₂, which should shift nothing, yet its vacuum step lies 0.26 ± 0.05 V from that of the stack with no layer, for an unknown cause. So the zero of these shifts is unsure by about that much, and those from the blank were mostly more negative than the measured ones. This layer's mean shift is negative from the blank and positive from the stack with no layer, so the calculation doesn't show which way it moves a threshold.", "threshold_shift_of_all_cells_V": {"mean": -0.134, "standard_error": 0.073, "cells": 125, "mean_from_the_stack_with_no_layer": 0.137}, "r2SCAN": {"vacuum_step_hafnia_less_silica_eV": -2.371, "slab_gap_eV": 3.329, "highest_filled_state_shares": {"O": 0.94, "Si": 0.02, "Hf": 0.03, "Be": 0.01, "Mg": 0.01}, "lowest_empty_state_shares": {"O": 0.47, "Si": 0.0, "Hf": 0.53, "Be": 0.0, "Mg": 0.0}, "threshold_shift_V": 0.745, "largest_force_left_eV_per_angstrom": 0.281, "dopants": {"Be": {"effective_coordination_number": 3.12, "oxygen_bond_angstrom": 1.571, "share_of_its_oxygens_on_Si": 0.33, "share_of_its_oxygens_on_Hf": 0.75}, "Mg": {"effective_coordination_number": 4.88, "oxygen_bond_angstrom": 2.093, "share_of_its_oxygens_on_Si": 0.56, "share_of_its_oxygens_on_Hf": 0.69}}, "Si_O_Si_bridges": 40, "oxygens_on_one_Si": 16, "O_O_bonds": 0}, "structure_from_the_learned_potentials": {"cell_angstrom": [10.5, 10.5, 28.0], "elements": "O Si O O O O O O O O O O O Si Si Si O O Si Si O O O O Si Si O Si Si O Si O Si O O O O Si O Si Si O O O Si O O O O O Si O O O O O O O Si O Si O Si O O Si Si Si Si O O O O Hf O O O Hf O O O Hf O O Hf O O Hf Hf O O Hf O O O O Hf O O O O Hf Hf O Hf O Hf Hf O Hf O O O Hf O O Hf O O Hf O O O Hf Hf O Hf O O O O Hf Hf O O Hf O O O O O Hf O O O Be Be Be Mg O Mg O O Mg O Mg O Be O O", "tags": "1001100011101111001100100000111001101100011111010110100111100001110011001211212221112211222111111221212222212112122211212211211122122112211122211111111111111111", "positions_angstrom": [[10.086, 9.838, 12.305], [8.002, 7.991, 6.145], [7.133, 3.147, 7.516], [7.846, 6.592, 9.628], [1.766, 3.984, 12.813], [8.863, 3.274, 5.608], [6.727, 7.056, 5.758], [1.797, 2.548, 8.595], [1.308, 8.916, 10.633], [0.45, 7.516, 14.884], [2.531, 6.547, 10.85], [3.029, 1.208, 6.681], [0.507, 2.283, 16.291], [8.628, 10.176, 12.999], [7.704, 4.788, 14.275], [3.227, 3.84, 12.15], [7.755, 9.486, 5.483], [6.931, 1.698, 5.259], [4.76, 5.915, 13.926], [6.685, 1.0, 11.073], [6.109, 5.636, 7.891], [7.339, 0.576, 7.619], [10.492, 3.328, 10.491], [2.779, 5.827, 8.497], [5.842, 5.8, 6.304], [6.678, 1.872, 8.386], [9.803, 2.257, 8.064], [6.895, 0.259, 6.061], [4.841, 9.312, 9.663], [3.74, 2.353, 12.54], [2.492, 8.08, 11.297], [10.271, 7.116, 8.276], [10.006, 3.238, 6.745], [2.214, 0.644, 17.073], [4.885, 7.51, 13.607], [5.298, 10.439, 6.063], [5.055, 5.863, 10.134], [5.055, 1.75, 13.347], [10.113, 4.796, 7.191], [2.876, 5.554, 6.897], [8.895, 7.682, 8.934], [7.192, 1.997, 9.893], [8.275, 6.043, 15.149], [5.565, 0.068, 10.365], [10.441, 9.764, 10.71], [8.381, 4.857, 12.823], [8.03, 8.326, 7.73], [3.211, 4.073, 10.54], [1.516, 6.285, 6.312], [5.0, 0.169, 13.753], [1.016, 0.807, 15.876], [4.183, 9.732, 8.228], [6.24, 1.986, 12.267], [0.881, 2.665, 6.096], [4.234, 6.1, 6.173], [9.319, 8.854, 9.956], [2.334, 8.009, 12.947], [3.845, 8.797, 10.821], [3.451, 5.566, 9.959], [3.01, 3.944, 6.703], [10.464, 6.344, 6.852], [6.355, 4.455, 5.489], [4.367, 0.51, 7.266], [10.122, 3.023, 13.676], [0.199, 0.713, 10.003], [6.236, 6.544, 9.241], [2.219, 2.569, 7.015], [7.271, 3.165, 5.903], [0.333, 2.223, 9.353], [5.823, 8.108, 9.237], [9.401, 7.14, 5.846], [5.075, 1.674, 8.169], [7.015, 6.986, 19.001], [9.121, 9.999, 22.313], [4.038, 9.586, 18.839], [2.237, 7.831, 17.477], [5.621, 8.536, 20.92], [10.042, 4.722, 19.107], [2.121, 0.759, 20.733], [2.122, 3.284, 20.921], [7.372, 0.793, 22.689], [4.343, 8.48, 17.05], [0.343, 2.671, 19.143], [3.445, 8.882, 15.319], [7.37, 7.417, 21.209], [3.869, 6.044, 22.681], [7.163, 10.001, 18.614], [2.035, 2.922, 17.695], [2.122, 10.001, 22.314], [3.872, 8.852, 22.741], [9.119, 0.753, 20.73], [5.536, 0.711, 18.468], [8.61, 4.71, 17.89], [7.94, 3.374, 15.096], [10.499, 10.088, 15.953], [6.307, 4.888, 16.957], [7.483, 6.616, 17.045], [3.871, 0.793, 22.684], [2.121, 8.534, 20.922], [4.206, 6.98, 18.934], [5.622, 6.01, 20.728], [10.288, 4.348, 12.23], [3.871, 2.168, 21.214], [9.121, 3.279, 20.925], [5.621, 4.753, 22.31], [7.368, 3.603, 22.74], [3.87, 7.42, 21.211], [7.517, 3.076, 17.212], [7.37, 8.851, 22.736], [2.352, 6.097, 18.528], [3.492, 1.735, 19.009], [0.372, 3.6, 22.74], [8.578, 1.434, 16.964], [5.622, 10.002, 22.313], [9.123, 8.53, 20.921], [0.368, 6.041, 22.689], [8.861, 0.405, 18.571], [2.811, 3.157, 15.889], [9.124, 6.003, 20.729], [2.238, 10.376, 18.914], [2.115, 6.008, 20.731], [3.872, 3.603, 22.739], [7.469, 2.075, 19.135], [0.342, 8.308, 16.674], [0.371, 7.414, 21.215], [0.122, 6.329, 12.681], [4.627, 3.969, 16.17], [6.066, 7.818, 16.263], [0.372, 8.85, 22.741], [7.37, 6.044, 22.681], [6.119, 5.077, 14.173], [2.121, 4.752, 22.313], [7.37, 2.166, 21.215], [3.484, 4.445, 18.004], [0.282, 9.887, 18.649], [0.372, 2.165, 21.214], [5.621, 3.286, 20.919], [8.006, 8.811, 13.679], [3.947, 5.714, 15.317], [0.422, 6.652, 19.167], [5.624, 0.76, 20.732], [9.121, 4.751, 22.313], [0.369, 0.791, 22.685], [9.092, 7.75, 17.173], [7.785, 0.001, 11.634], [5.624, 6.456, 19.26], [3.511, 8.23, 13.959], [8.916, 2.313, 14.317], [3.725, 0.414, 15.289], [8.556, 0.891, 14.008], [1.457, 2.856, 14.423], [5.05, 10.343, 16.708], [1.018, 4.73, 17.739], [6.114, 8.971, 14.377], [5.09, 2.577, 14.726], [9.189, 7.191, 13.839], [5.622, 2.408, 17.33], [1.076, 7.192, 13.516], [1.916, 0.91, 14.554], [4.085, 5.092, 12.721]]}, "structure_after_r2SCAN": {"cell_angstrom": [10.5, 10.5, 28.0], "elements": "O Si O O O O O O O O O O O Si Si Si O O Si Si O O O O Si Si O Si Si O Si O Si O O O O Si O Si Si O O O Si O O O O O Si O O O O O O O Si O Si O Si O O Si Si Si Si O O O O Hf O O O Hf O O O Hf O O Hf O O Hf Hf O O Hf O O O O Hf O O O O Hf Hf O Hf O Hf Hf O Hf O O O Hf O O Hf O O Hf O O O Hf Hf O Hf O O O O Hf Hf O O Hf O O O O O Hf O O O Be Be Be Mg O Mg O O Mg O Mg O Be O O", "tags": "1001100011101111001100100000111001101100011111010110100111100001110011001211212221112211222111111221212222212112122211212211211122122112211122211111111111111111", "positions_angstrom": [[10.047, 9.812, 12.269], [8.002, 7.991, 6.145], [7.133, 3.147, 7.516], [7.851, 6.592, 9.633], [1.793, 4.15, 12.917], [8.863, 3.274, 5.608], [6.727, 7.056, 5.758], [1.797, 2.548, 8.595], [1.294, 8.905, 10.6], [0.532, 7.548, 14.868], [2.512, 6.513, 10.851], [3.029, 1.208, 6.681], [0.644, 2.069, 16.104], [8.61, 10.162, 12.984], [7.837, 4.726, 14.198], [3.242, 3.945, 12.259], [7.755, 9.486, 5.483], [6.931, 1.698, 5.259], [4.879, 5.945, 14.058], [6.625, 0.987, 11.045], [6.109, 5.636, 7.891], [7.339, 0.576, 7.619], [10.558, 3.358, 10.478], [2.779, 5.827, 8.497], [5.842, 5.8, 6.304], [6.678, 1.872, 8.386], [9.803, 2.257, 8.064], [6.895, 0.259, 6.061], [4.838, 9.28, 9.638], [3.567, 2.413, 12.77], [2.475, 8.062, 11.256], [10.271, 7.116, 8.276], [10.006, 3.238, 6.745], [2.153, 0.237, 16.913], [4.897, 7.524, 13.683], [5.298, 10.439, 6.063], [5.057, 5.862, 10.135], [5.024, 1.848, 13.37], [10.113, 4.796, 7.191], [2.876, 5.554, 6.897], [8.895, 7.682, 8.934], [7.204, 1.964, 9.888], [8.597, 5.865, 15.093], [5.542, 0.036, 10.334], [10.436, 9.768, 10.682], [8.389, 4.662, 12.706], [8.03, 8.326, 7.73], [3.263, 4.084, 10.64], [1.516, 6.285, 6.312], [4.941, 0.311, 13.867], [0.898, 0.517, 15.752], [4.183, 9.732, 8.228], [6.04, 2.006, 12.131], [0.881, 2.665, 6.096], [4.234, 6.1, 6.173], [9.303, 8.879, 9.932], [2.333, 7.993, 12.9], [3.839, 8.753, 10.787], [3.458, 5.554, 9.96], [3.01, 3.944, 6.703], [10.464, 6.344, 6.852], [6.355, 4.455, 5.489], [4.367, 0.51, 7.266], [10.237, 2.915, 13.567], [0.204, 0.728, 10.014], [6.245, 6.535, 9.239], [2.219, 2.569, 7.015], [7.271, 3.165, 5.903], [0.339, 2.229, 9.345], [5.825, 8.092, 9.208], [9.401, 7.14, 5.846], [5.075, 1.674, 8.169], [7.168, 6.588, 18.863], [9.274, 9.468, 22.036], [4.312, 9.14, 18.553], [2.348, 7.588, 17.508], [5.773, 8.004, 20.643], [10.173, 4.251, 18.85], [2.273, 0.227, 20.456], [2.274, 2.752, 20.644], [7.524, 0.261, 22.412], [4.453, 7.993, 16.842], [0.443, 2.134, 18.865], [3.338, 8.686, 15.325], [7.522, 6.886, 20.932], [4.022, 5.512, 22.404], [7.421, 9.663, 18.209], [2.169, 2.433, 17.547], [2.274, 9.469, 22.037], [4.025, 8.32, 22.464], [9.272, 0.222, 20.453], [5.738, 0.28, 18.159], [8.754, 4.412, 17.648], [8.019, 3.317, 15.033], [10.29, 9.928, 16.181], [6.211, 4.709, 17.346], [7.654, 6.347, 16.942], [4.024, 0.262, 22.408], [2.274, 8.002, 20.645], [4.371, 6.449, 18.67], [5.774, 5.478, 20.451], [10.344, 4.351, 12.211], [4.023, 1.637, 20.937], [9.273, 2.747, 20.648], [5.774, 4.221, 22.033], [7.52, 3.072, 22.463], [4.022, 6.888, 20.934], [7.585, 2.798, 17.076], [7.522, 8.32, 22.459], [2.466, 5.685, 18.32], [3.654, 1.216, 18.752], [0.525, 3.069, 22.463], [8.712, 1.3, 16.713], [5.774, 9.47, 22.036], [9.275, 7.999, 20.645], [0.521, 5.51, 22.413], [9.106, 0.063, 18.18], [3.157, 2.468, 15.778], [9.277, 5.471, 20.452], [2.444, 9.809, 18.672], [2.268, 5.476, 20.454], [4.024, 3.071, 22.462], [7.575, 1.665, 18.882], [0.432, 8.084, 16.757], [0.523, 6.882, 20.938], [0.074, 6.366, 12.666], [4.714, 3.74, 16.193], [6.262, 7.522, 16.147], [0.524, 8.318, 22.464], [7.523, 5.513, 22.404], [6.338, 5.32, 14.284], [2.273, 4.22, 22.036], [7.522, 1.634, 20.938], [3.545, 3.953, 17.92], [0.474, 9.389, 18.546], [0.524, 1.634, 20.937], [5.773, 2.754, 20.642], [8.009, 8.83, 13.738], [4.108, 5.681, 15.508], [0.536, 6.216, 18.896], [5.776, 0.228, 20.455], [9.274, 4.219, 22.036], [0.521, 0.259, 22.408], [9.184, 7.52, 17.184], [7.695, 0.004, 11.688], [5.829, 5.694, 18.839], [3.494, 8.177, 13.919], [9.023, 2.286, 14.256], [3.579, 0.216, 15.302], [8.612, 0.874, 13.992], [1.625, 2.5, 14.16], [5.268, 9.913, 16.401], [1.17, 4.285, 17.535], [6.192, 9.129, 14.599], [5.385, 2.914, 14.504], [9.246, 7.276, 13.888], [5.725, 2.052, 17.067], [1.079, 7.198, 13.474], [1.726, 0.48, 14.395], [4.214, 5.08, 12.871]]}, "run_times": ["melt and quench of 2 cells with the learned potential PET-MAD, 64 runs (160 atoms): 2,148 to 7,943 s each on 4 vCPUs (AMD EPYC, Intel Xeon).", "r²SCAN relaxation, 126 runs (160 atoms): 101 to 791 s each on 16 vCPUs (AMD EPYC, Intel Xeon).", "HSE06 single point, 4 runs (160 atoms): 426 to 880 s each on 16 vCPUs (AMD EPYC, Intel Xeon)."]}